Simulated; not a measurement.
{"formula": "CsSn2Cl5", "space_group": "I4/mcm", "property": "Mössbauer parameters", "of": {"nucleus": "119Sn"}, "method": {"name": "r²SCAN+rVV10", "program": "dft", "known_error": "In our tests its isomer shifts missed 27 measured ones by 0.12 mm/s on average, and its splittings were typically a quarter off, and too large for tin(II)."}, "notes": ["The parameters are for atoms at rest. Velocities are for the γ ray of 23.87 keV. The splitting has the sign of eQVzz, for the excited level's tabulated quadrupole moment Q of −132 mb (Stone, IAEA, INDC(NDS)-0833, 2021).", "The isomer shift is against CaSnO₃ or SnO₂, from the density at the nucleus by a straight line that is fitted to the measured shifts of 27 sites. How well it ranks similar crystals hasn't been tested.", "Spin–orbit coupling is left out, which can move the gradients at and beside Sn. In our tests it moved some heavy elements' by next to nothing, and Bi's in Bi₂Se₃ by over half.", "The remaining notes are on the crystal's structure and ground state.", "The gap of a halide in r²SCAN+rVV10 is typically 25 to 35% too narrow, by our tests."], "values": {"sites": {"Sn": {"isomer_shift_mm_per_s": 4.0, "quadrupole_splitting_mm_per_s": -1.32, "Vzz_1e21_V_per_m2": 14.6, "asymmetry": 0.77, "Vzz_axis": "at right angles to c"}}}, "structure": {"cell": {"a": 8.067, "c": 14.77}, "sites": [["Cs", "4a", 0, 0, 0.25], ["Sn", "8h", 0.1788, 0.6788, 0], ["Cl", "4c", 0, 0, 0], ["Cl", "16l", 0.1643, 0.6643, 0.3738]], "relaxed_in": "r²SCAN+rVV10", "starting_structure": "a measured one from the Crystallography Open Database"}, "ground_state": {"method": "r²SCAN+rVV10", "program": "dft", "energy_above_hull_meV_per_atom": 0, "magnetic_order": "none"}, "notes_on_the_results": {"notes": ["By Löwdin's projections, Sn's valence shell holds 1.91 s and 1.36 p electrons, of which the p orbital along the axis of Vzz holds 0.39 electrons, and the two across it 0.49 each on average. These counts move charge from anions to cations, so they compare only between sites with like neighbours, and to about 0.03 electron. In our tests an imbalance of under 0.2 electron followed the gradient poorly. In a few test crystals an s electron was worth about +3.6 mm/s of shift, and a p electron −0.4."]}, "run_times": {"this_property": ["r²SCAN+rVV10 single point with electric field gradients (16 atoms, 75 k-points): 23 s on 4 vCPUs (AMD EPYC).", "r²SCAN+rVV10 single point (16 atoms, 75 k-points): 28 s on 4 vCPUs (AMD EPYC).", "Together these used 3.4 vCPU-minutes."]}}